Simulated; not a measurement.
{"formula": "BaAcPd2P2", "space_group": "P-3m1", "property": "plasma frequency and Fermi velocity", "method": {"name": "r²SCAN", "program": "The DFT code and BoltzTraP2 26.3.1", "known_error": "In our tests on 28 metals, its plasma frequencies missed the measured ones by 13% in the median and were mostly too high, most of all in the magnets Fe and FeSn, at 1.7 and 2.6 times the measured."}, "notes": ["BoltzTraP2 interpolated the bands from 449 irreducible k-points. The sums over the Fermi surface are at 300 K, without spin–orbit coupling. The plasma frequency is Drude's, unscreened. All electrons are taken to have one mean free path λ, which isn't calculated. Correlations that make electrons heavier are left out."], "values": {"plasma_frequency_eV": 3.51, "rms_fermi_velocity_1e5_m_per_s": 6.86, "resistivity_times_mean_free_path_1e-16_ohm_m2": 28.1, "lowest_plasma_frequency_eV": 0.61, "highest_plasma_frequency_eV": 4.27, "resistivity_times_mean_free_path_along_best_axis_1e-16_ohm_m2": 18.9, "resistivity_times_mean_free_path_along_worst_axis_1e-16_ohm_m2": 902}, "structure": {"cell": {"a": 4.293, "c": 8.897}, "sites": [["Ba", "1a", 0, 0, 0], ["Ac", "1b", 0, 0, 0.5], ["Pd", "2d", "1/3", "2/3", 0.2595], ["P", "2d", "1/3", "2/3", 0.7355]], "relaxed_in": "r²SCAN", "starting_structure": "a calculated one from the Alexandria database"}, "ground_state": {"method": "r²SCAN", "program": "dft", "energy_above_hull_meV_per_atom": 0, "magnetic_order": "none"}, "notes_on_the_results": {"notes": ["The plasma frequency is 4.27 eV in the ab plane and 0.61 along c, with a root mean square of 3.51. On their own k-mesh, these sums have 0.24 states per eV and atom at the Fermi level.", "The resistivity times λ is 18.9 × 10⁻¹⁶ Ω m² in the ab plane and 902 along c, with a harmonic mean of 28.1."]}, "run_times": {"this_property": ["r²SCAN single point with band energies, 2 runs (6 atoms, 405 k-points): 34 s (bands at 69 k-points) and 51 s (bands at 192 k-points) on 4 vCPUs (Intel Xeon).", "r²SCAN single point with band energies, 3 runs (6 atoms, 405 k-points): from 14 s to 24 s (both of those: bands at 320 k-points) on 16 vCPUs (Intel Xeon), summing to 55 s.", "BoltzTraP2, band interpolation and Boltzmann transport, 3 runs (6 atoms, 5 bands): from 4 s (69 irreducible k-points) to 4 s (449 irreducible k-points) on 4 vCPUs (Intel Xeon), summing to 12 s.", "Together these used 21 vCPU-minutes."]}}